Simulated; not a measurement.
{"formula": "Sr3Fe2Cu2As4", "space_group": "P2/c", "property": "magnetic moments under pressure", "method": {"name": "r²SCAN, from cells of slightly less and more volume with the shape and atoms relaxed, at 0 K", "program": "dft", "known_error": "In our tests of r²SCAN on three strongly magnetic metals, the net moment's fall with pressure was within 12% of the measured one in two of them, but three times too small in YFe₂, and in 29 crystals whose d ln m/d ln V was 1 or more, another meta-GGA found no magnetic order in half, and typically differed by a factor of two in the rest."}, "notes": ["The remaining notes are on the crystal's structure and ground state.", "r²SCAN puts the magnetic metals Cr, Fe and Co too low in energy beside many of their compounds, so one that has been made can seem unstable, most of all where that element is among its competing phases.", "r²SCAN can give a metal moments that are too large, or that the real one lacks, and can choose the wrong order."], "structure": {"cell": {"a": 15.961, "b": 4.175, "c": 7.222, "beta": 90.86}, "sites": [["Sr", "2e", 0, 0.2499, 0.25], ["Sr", "4g", 0.2736, 0.2408, 0.259], ["Fe", "4g", 0.4518, 0.2296, 0.596], ["Cu", "4g", 0.1372, 0.2508, 0.9211], ["As", "4g", 0.1357, 0.2504, 0.5878], ["As", "4g", 0.3976, 0.2697, 0.9313]], "relaxed_in": "r²SCAN", "starting_structure": "a calculated one from the Alexandria database"}, "values": {"log_moment_slope_with_log_volume": 0.33, "hydrostatic_bulk_modulus_GPa": 64.8}, "ground_state": {"method": "r²SCAN", "program": "dft", "energy_above_hull_meV_per_atom": 43, "magnetic_order": "antiferromagnetic"}, "notes_on_the_results": {"notes": ["With 2% less and more volume (steps of 0.02 in ln V), and the shape and atoms relaxed, in the same magnetic order, the pressure changes by +1.35 and −1.24 GPa, which is a bulk modulus of 64.8 GPa. Each 1% of volume changes a by 0.40%, b by 0.30% and c by 0.30%, and the angles too.", "The integral of the spin density's size, which is 0.64 μB per atom, changes by −0.69% when squeezed and by +0.65% when stretched, so d ln m/d ln V is 0.33.", "The remaining notes are on the crystal's structure and ground state.", "The crystal's relaxation began in space group P-3m1 with 11 atoms in the primitive cell, and didn't keep that symmetry."]}, "run_times": {"this_property": ["r²SCAN relaxation in a fixed cell, 7 runs (44 atoms, 96 k-points, spin-polarised): from 5.4 min (2 steps) to 15 min (5 steps) on 16 vCPUs (Intel Xeon), summing to 67 min."]}}